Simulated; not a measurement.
{"formula": "AgSbS2", "space_group": "C2/c", "property": "point defect", "of": {"defect": "interstitial Ag"}, "method": {"name": "HSE06 supercell at one k-point, with the atoms held where r²SCAN left them after a search in PBEsol, and corrected for its size", "program": "VASP 6.6.1, with our DFT code for the band gap and the permittivities, and pydefect 0.10.1 for the correction", "known_error": "This sort of defect wasn't checked systematically, but donors' levels deeper than 0.1 eV were 0.3 eV from measured ones on average, and anion vacancies' 0.5 eV."}, "notes": ["Charges from +3 to −1 were calculated, in a supercell of 80 atoms whose images lie 12.8 Å apart. There, at one mean-value k-point, away from Γ, VASP relaxed ten defect structures with PBEsol, and then, with r²SCAN, the best at each charge that the defect held. A relaxation stops, often at its first step in the second functional, once it is predicted to gain under 4 meV more in the first or 8 meV in the second, and that gain is counted. One that runs out of steps may have up to 50 meV left. The size correction (after Kumagai and Oba) uses a static permittivity of 11 to 21 by axis.", "Where Ag has a partly filled d or f shell, its levels are less sure, since its structures and spins are r²SCAN's, and a hybrid too can misplace such a shell.", "Only its likeliest places were calculated, so a lower one may have been missed. Only the nearest neighbours are listed, so longer bonds may be left out.", "The remaining notes are on the crystal's structure and ground state.", "r²SCAN puts Cu's and Ag's filled d levels too high, so such a compound's gap is typically 0.6 to 1.1 eV too narrow, and can close."], "caution": "The crystal's structure or ground state is in some doubt; see the notes after the results.", "values": {"host_band_gap_eV": 2.12, "stable_charges": [1, -1], "transition_levels": [{"charges": "+1/-1", "above_valence_band_eV": 1.47, "below_conduction_band_eV": 0.65}]}, "structure": {"cell": {"a": 12.796, "b": 4.627, "c": 13.274, "beta": 98.65}, "sites": [["Ag", "4a", 0, 0, 0], ["Ag", "4e", 0, 0.4918, 0.25], ["Sb", "8f", 0.2451, 0.0244, 0.8722], ["S", "8f", 0.1087, 0.3075, 0.4142], ["S", "8f", 0.1439, 0.1522, 0.699]], "relaxed_in": "r²SCAN", "starting_structure": "a measured one from the Crystallography Open Database"}, "ground_state": {"method": "r²SCAN", "program": "our DFT code", "energy_above_hull_meV_per_atom": 0, "magnetic_order": "none"}, "notes_on_the_results": {"notes": ["VASP then ran HSE06 on three of the defect's structures and on the perfect cell, with the atoms held. Those are the states that were stable in r²SCAN or might become so, and the hybrid hasn't tested any other charge. The valence-band top is the perfect cell's highest level, moved by r²SCAN's step from its k-point to the true top, and the gap of 2.1 eV is HSE06's by our DFT code. These values leave out spin–orbit coupling, which narrows the ground state's gap by 0.03 eV.", "As the Fermi level rises through the gap, the defect's charge goes from +1 to −1. (+1/−1) lies 1.47 eV above the valence-band top and 0.65 eV below the conduction-band bottom. It takes more than one electron at once (negative U), and there the charge 0 lies 0.49 eV higher.", "Counting from the valence-band top, the study from r²SCAN's energies, in the same gap, has (+1/−1) at 1.47 eV.", "At a charge of +1, it has 3 S at 2.39 to 2.79 Å and 1 Ag at 2.82 Å, and one Ag atom has moved 1.1 Å away from it. At a charge of −1, it has 3 S at 2.62 to 3.15 Å, 1 Sb at 2.76 Å and 1 Ag at 2.89 Å, and one Sb atom has moved 1.3 Å away from it.", "The remaining notes are on the crystal's structure and ground state.", "Learned potentials relaxed some other structures of this formula and put them higher, and DFT didn't calculate them, so one may still be lower."]}, "run_times": {"this_property": ["Our DFT code, r²SCAN single point (16 atoms, 30 k-points): 12 s on 4 vCPUs (AMD EPYC).", "Our DFT code, HSE06 single point with band energies (16 atoms, 30 k-points, bands at 4 k-points): 2.3 min on 16 vCPUs (AMD EPYC).", "Our DFT code, r²SCAN single point with band energies (16 atoms, 60 k-points, bands at 4 k-points): 20 s on 4 vCPUs (AMD EPYC).", "Our DFT code, r²SCAN DFPT Γ-point phonons, permittivity and Born charges with their ground state (16 atoms, 40 k-points, further k-points of its own for the field's response): 3.3 min on 16 vCPUs (AMD EPYC).", "pydefect, finite-size charge corrections, 12 runs: 2 to 3 s each on 4 vCPUs, summing to 28 s.", "Its runs, timed or not, include those on the perfect crystal, and the semilocal search for the defect's structures."]}}